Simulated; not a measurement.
{"formula": "CsIn(CO3)2", "space_group": "R-3", "property": "electric field gradients and quadrupole couplings", "method": {"name": "r²SCAN", "program": "dft", "known_error": "In our tests on 74 crystals, 83 quadrupole couplings of various elements lay typically 10% from the measured ones, and within 25% four times in five, though small ones can be far off."}, "notes": ["The gradients are for atoms at rest. Vzz is the tensor's principal value of largest size. A coupling is the size of eQVzz/h, for the isotope's tabulated quadrupole moment Q (Stone, IAEA, INDC(NDS)-0833, 2021).", "Spin–orbit coupling is left out, which can move the gradients at and beside In. In our tests it moved some heavy elements' by next to nothing, and Bi's in Bi₂Se₃ by over half.", "The remaining notes are on the crystal's structure and ground state.", "The gap in r²SCAN is typically 20 to 30% too narrow, by our tests."], "caution": "Some of these results are doubtful; see the notes after them.", "structure": {"cell": {"a": 4.999, "c": 21.054}, "sites": [["Cs", "3a", 0, 0, 0], ["In", "3b", 0, 0, 0.5], ["C", "6c", 0, 0, 0.2234], ["O", "18f", 0.0391, 0.2744, 0.2253]], "relaxed_in": "r²SCAN", "starting_structure": "a guess, made by putting other elements into another crystal's structure, and relaxing or resizing it with learned potentials"}, "values": {"sites": {"Cs": {"Vzz_1e21_V_per_m2": -18.0, "asymmetry": 0.0, "isotope": "133Cs", "quadrupole_coupling_size_MHz": 1.5, "highest_NQR_line_MHz": 0.321}, "In": {"Vzz_1e21_V_per_m2": 1.86, "asymmetry": 0.0, "Vzz_axis": "along c", "isotope": "115In", "quadrupole_coupling_size_MHz": 34.7, "highest_NQR_line_MHz": 5.78}, "C": {"Vzz_1e21_V_per_m2": 3.0, "asymmetry": 0.0}, "O": {"Vzz_1e21_V_per_m2": 12.8, "asymmetry": 0.98, "isotope": "17O", "quadrupole_coupling_size_MHz": 7.95, "highest_NQR_line_MHz": 2.11}}}, "ground_state": {"method": "r²SCAN", "program": "dft", "energy_above_hull_meV_per_atom": 0, "magnetic_order": "none"}, "notes_on_the_results": {"notes": ["By Löwdin's projections, In's p orbital along the axis of Vzz holds 0.37 electrons, and the two across it 0.36 each on average. These counts move charge from anions to cations, so they compare only between sites with like neighbours, and to about 0.03 electron. In our tests an imbalance of under 0.2 electron followed the gradient poorly.", "Where the asymmetry is near 1, Vzz's sign and axis say little."]}, "run_times": {"this_property": ["r²SCAN single point with electric field gradients (10 atoms, 256 k-points): 13 s on 4 vCPUs (Intel Xeon).", "r²SCAN single point (10 atoms, 256 k-points): 17 s on 4 vCPUs (Intel Xeon).", "Together these used 2.0 vCPU-minutes."]}}